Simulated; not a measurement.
{"formula": "RbTlCo2Br8", "space_group": "P-1", "property": "Bader charges", "method": {"name": "r²SCAN+U+rVV10 (U = 2.3 eV on Co), with Bader's analysis of the density", "program": "our DFT code", "known_error": "In our tests on over 100 crystals, our DFT code's and VASP's mean charges of an element differed by 0.01 e in the median, and by about 0.3 e at most, in perchlorates, where our DFT code's match a calculation with all the electrons."}, "notes": ["A Bader charge is not an oxidation state: in a salt it's usually smaller, and in an alloy it also counts how the atoms share the space.", "Our own script averages the atoms' charges, and gives any maximum of the density on a bond between two like atoms of a non-metal or metalloid to those atoms.", "The values leave out spin–orbit coupling.", "The remaining notes are on the crystal's structure and ground state.", "In our tests on five chlorides and bromides, the gap in r²SCAN with a U was up to 1.5 eV too narrow.", "r²SCAN+U+rVV10 can choose the wrong magnetic order, or give one to a crystal that really has none.", "With a U, an order of the d orbitals can distort a crystal far more than it really does."], "structure": {"cell": {"a": 6.82, "b": 6.972, "c": 10.251, "alpha": 71.32, "beta": 70.61, "gamma": 61.74}, "sites": [["Rb", "1a", 0, 0, 0], ["Tl", "1h", 0.5, 0.5, 0.5], ["Co", "2i", 0.2693, 0.2529, 0.2255], ["Br", "2i", 0.0359, 0.4359, 0.6952], ["Br", "2i", 0.1815, 0.9444, 0.312], ["Br", "2i", 0.336, 0.3373, 0.9823], ["Br", "2i", 0.4141, 0.8428, 0.6887]], "relaxed_in": "r²SCAN+U+rVV10 (U = 2.3 eV on Co)", "starting_structure": "a calculated one from the Alexandria database"}, "values": {"mean_charges_e": {"Rb": 0.88, "Tl": 0.74, "Co": 1.16, "Br": -0.49}, "mean_basin_volumes_Å3": {"Rb": 30.3, "Tl": 32.2, "Co": 12.6, "Br": 38.6}}, "ground_state": {"method": "r²SCAN+U+rVV10", "program": "our DFT code", "energy_above_hull_meV_per_atom": 161, "magnetic_order": "antiferromagnetic"}, "notes_on_the_results": {"notes": ["The remaining notes are on the crystal's structure and ground state.", "The crystal's relaxation began in space group R-3 with 12 atoms in the primitive cell, and didn't keep that symmetry."]}, "run_times": {"this_property": ["Our DFT code, r²SCAN+U+rVV10 single point with Bader charges (24 atoms, 54 k-points, spin-polarised): 98 s on 16 vCPUs (Intel Xeon)."]}}